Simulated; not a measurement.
{"formula": "AlP", "crystal": "AlP", "space_group": "F-43m", "property": "how much a point defect lowers the lattice thermal conductivity", "of": {"defect": "Si between the atoms", "charge": 2, "unpaired_electrons": 0, "masses_amu": {"Si": 28.1}, "1e20_per_cm3_as_percent_of_the_atoms": 0.2}, "series": ["Defects between the atoms in AlP, at a charge of +2, as scatterers of heat", "Si between the atoms in AlP, at each charge, as a scatterer of heat", "Si between the atoms in different crystals, at a charge of +2, as a scatterer of heat"], "method": {"programs": "VASP 6.6.1 for the forces, phono3py 4.13 for three-phonon scattering and the Boltzmann equation, FourPhonon 1.3 for four-phonon scattering, and our own scripts for the sum over the three lowest branches, isotope scattering (by Tamura's formula), relaxations, force constants and T-matrix", "steps": ["The defect's spin and starting structure were taken from a separate search of ours in VASP, among several structures.", "It was relaxed in r²SCAN in supercells of 64 and 216 sites, and from r²SCAN's structure in HSE06 and in PBEsol in 64, each at that method's own lattice constants, in a uniform background charge. Since one k-point can distort a defect in the small supercell, r²SCAN relaxed it there with 4 symmetric ones, and the force that one alone then leaves was taken out of the other two methods' relaxations. Its distances and stretching constants are given for the large supercell in r²SCAN, and for the small one in the other two.", "In each of those, force constants were calculated for the guest and its first neighbours, and for any far-moved or spin-bearing atoms and their neighbours, by moves of ±0.02 Å, with symmetry used for equivalent atoms. HSE06 and PBEsol take the change from the small supercell to the large one from r²SCAN. Further out, to about 11 Å, the change in the force constants comes from the defect's strain and the pure crystal's third-order constants.", "Each phonon's rate of scattering is the T-matrix's, which holds to all orders for one defect in an endless crystal (after Mingo and others, 2010). It's averaged over the defect's orientations, multiplied by the concentration, and added to the phonon's other rates. A rate that is given for a frequency is a weighted mean over the phonons within about 12% of it, each scaled to it as the fourth power (or within about 20% and as the square, for the pure crystal's). So near a sharp resonance it can be far from the rate at that very frequency. Mass and bonds interfere, so their separate parts don't add up to the whole. A resonance here is a frequency at which one scattering channel's phase shift rises through an odd multiple of π/2, where that channel scatters as strongly as it can. It may be sharp or very broad, and is counted only if the shift goes on by at least 0.1π before it falls back. The shifts are found with the crystal's spectrum smoothed over about 0.2% of its highest frequency, so a resonance that needs a sharper feature of that spectrum, such as a flat band's edge, isn't counted. In 200 tests on coarser grids of frequencies and wavevectors, 96% gave the same result within 3%. In the others the lowest resonance moved by up to 60%, or was found on only one grid.", "The pure crystal was relaxed in each method, at 0 K and with no thermal expansion. HSE06's was relaxed in r²SCAN with the hybrid's change in the forces and stress added, as found in a supercell of 64 atoms.", "Its harmonic force constants come from moving each atom by ±0.02 Å, in r²SCAN in a supercell of 216 atoms. HSE06's and PBEsol's are those, plus the method's own difference from r²SCAN in 64 atoms. Each supercell has one k-point, away from Γ, and a cutoff of 420 eV. The dipoles' long-range part has VASP's Born charges in PBEsol, and the electronic permittivity in r²SCAN from our DFT code. It's multiplied by 1.00 in HSE06 and 0.90 in PBEsol, as fitted to their distant force constants.", "Its third- and fourth-order constants were fitted to the forces in small, randomly shaken supercells, in r²SCAN and in PBEsol. HSE06 has no fit of its own. It takes r²SCAN's, with the third order multiplied by 1.00, the ratio of the two methods' cubic forces in one shaken supercell.", "The conductivity is the lattice's alone, with three-phonon, four-phonon and natural isotope scattering, and is a mean over directions unless one is named. Relaxation times were summed over a mesh of 29,791 wavevectors, except in the three lowest branches, which our own script summed over 6,000 distinct ones that crowd towards Γ. There the three- and four-phonon rates are interpolated, with the three-phonon ones near Γ calculated on meshes two and four times as fine. For longer waves than were calculated, both are taken to fall as the square of the frequency. What the full solution of the Boltzmann equation adds to the relaxation times' result was taken from a mesh of 9,261 wavevectors, and the tunnelling between branches was added."], "known_error": "This method missed our pass mark against measurements at 300 K. For 11 impurities that give few free carriers, r²SCAN's added thermal resistivity is typically off by a factor of 1.6, either way, where the mark was 1.5. The worst three are off by 2.5 to 3, and the conductivity itself typically by 22%. Of 21 pairs of their samples that differ clearly, 15 are in the right order. A twelfth impurity gave no result. No interstitial is in that check. It's much worse for dopants that give free carriers. For five in Si, 3C-SiC and GaN, the measured added resistivity is typically four times r²SCAN's, and can be far more, probably because the carriers' own scattering is left out. So these values aren't those of a crystal with that many free carriers. The change in the force constants is cut off beyond the nearest atoms, in every method alike. Against r²SCAN's own forces for a frozen sound wave, on ten dopants, that put the bonds' part of the scattering off by about 10% in the middle of the acoustic band, and by a typical factor of 1.5 (2.7 at worst) at the lowest frequencies tested, either way. Against published calculations of 12 defects, r²SCAN's added resistivity is within 40% for nine. For three shallow dopants it's about two to four times smaller than theirs, which we haven't explained."}, "results": {"r²SCAN": {"mean_conductivity_at_300_K_without_free_carriers_W_per_m_K": {"pure": 107, "1e17 per cm³": 107, "1e18 per cm³": 103, "1e19 per cm³": 85.2, "1e20 per cm³": 40.0, "1e21 per cm³": 11.4}, "defects_per_cm3_that_lower_it_by": {"a tenth": 3.4e+18, "half": 5.2e+19}, "with_1e20_defects_per_cm3": {"fall_at_300_K_percent": 63, "added_thermal_resistivity_at_300_K_m_K_per_kW": 16, "conductivity_at_300_K_with_part_of_the_scattering_W_per_m_K": {"the change of the bonds alone, as if the guest had no mass": 36.7}, "other_conductivities_W_per_m_K": {"at 200 K": {"pure": 195, "with_defects": 51.5}, "at 400 K": {"pure": 73.8, "with_defects": 33.2}, "at 600 K": {"pure": 44.3, "with_defects": 24.8}, "with boundaries that limit free paths to 20 nm, at 300 K": {"pure": 14.5, "with_defects": 10.3}, "with boundaries that limit free paths to 100 nm, at 300 K": {"pure": 37.5, "with_defects": 19.7}, "with boundaries that limit free paths to 1000 nm, at 300 K": {"pure": 76.3, "with_defects": 29.3}}, "below_which_half_of_the_heat_is_carried_by_relaxation_times_at_300_K": {"frequency_THz": {"pure": 3.4}, "free_path_nm": {"pure": 190}}, "mean_scattering_rates_of_phonons_at_300_K_per_ns": {"1 THz": {"by_the_defects": 9.2, "by_their_bonds_alone": 3.4, "in_the_pure_crystal": 2.7}, "1.5 THz": {"by_the_defects": 220, "by_their_bonds_alone": 370, "in_the_pure_crystal": 5.5}, "2 THz": {"by_the_defects": 28, "by_their_bonds_alone": 120, "in_the_pure_crystal": 6.9}, "3 THz": {"by_the_defects": 38, "by_their_bonds_alone": 50, "in_the_pure_crystal": 25}, "4 THz": {"by_the_defects": 99, "by_their_bonds_alone": 110, "in_the_pure_crystal": 40}, "6 THz": {"by_the_defects": 130, "by_their_bonds_alone": 94, "in_the_pure_crystal": 56}}}, "the_guest's_neighbours": [{"to": "4 Al", "distance_Å": 2.58, "stretching_constant_eV_per_Å2": 4.7}, {"to": "6 P", "distance_Å": 2.71, "stretching_constant_eV_per_Å2": 0.3}], "principal_stiffnesses_against_moving_that_atom_alone_eV_per_Å2": {"Si": [5.6, 5.6, 5.6]}}, "HSE06": {"mean_conductivity_at_300_K_without_free_carriers_W_per_m_K": {"pure": 107, "1e17 per cm³": 106, "1e18 per cm³": 103, "1e19 per cm³": 84.9, "1e20 per cm³": 40.1, "1e21 per cm³": 11.8}, "defects_per_cm3_that_lower_it_by": {"a tenth": 3.4e+18, "half": 5.2e+19}, "with_1e20_defects_per_cm3": {"fall_at_300_K_percent": 63, "added_thermal_resistivity_at_300_K_m_K_per_kW": 16, "conductivity_at_300_K_with_part_of_the_scattering_W_per_m_K": {"the change of the bonds alone, as if the guest had no mass": 36.9}, "other_conductivities_W_per_m_K": {"at 200 K": {"pure": 194, "with_defects": 52.0}, "at 400 K": {"pure": 73.2, "with_defects": 33.2}, "at 600 K": {"pure": 44.3, "with_defects": 24.8}, "with boundaries that limit free paths to 20 nm, at 300 K": {"pure": 14.3, "with_defects": 10.1}, "with boundaries that limit free paths to 100 nm, at 300 K": {"pure": 36.7, "with_defects": 19.2}, "with boundaries that limit free paths to 1000 nm, at 300 K": {"pure": 75.0, "with_defects": 28.8}}, "below_which_half_of_the_heat_is_carried_by_relaxation_times_at_300_K": {"frequency_THz": {"pure": 3.2}, "free_path_nm": {"pure": 220}}, "mean_scattering_rates_of_phonons_at_300_K_per_ns": {"1 THz": {"by_the_defects": 7.1, "by_their_bonds_alone": 2.7, "in_the_pure_crystal": 2.7}, "1.5 THz": {"by_the_defects": 300, "by_their_bonds_alone": 270, "in_the_pure_crystal": 5.5}, "2 THz": {"by_the_defects": 28, "by_their_bonds_alone": 120, "in_the_pure_crystal": 6.8}, "3 THz": {"by_the_defects": 41, "by_their_bonds_alone": 51, "in_the_pure_crystal": 24}, "4 THz": {"by_the_defects": 100, "by_their_bonds_alone": 110, "in_the_pure_crystal": 42}, "6 THz": {"by_the_defects": 140, "by_their_bonds_alone": 97, "in_the_pure_crystal": 55}}}, "the_guest's_neighbours": [{"to": "1 Al", "distance_Å": 2.58, "stretching_constant_eV_per_Å2": 5.1}, {"to": "3 Al", "distance_Å": 2.59, "stretching_constant_eV_per_Å2": 4.8}, {"to": "3 P", "distance_Å": 2.68, "stretching_constant_eV_per_Å2": 0.3}, {"to": "3 P", "distance_Å": 2.73, "stretching_constant_eV_per_Å2": 0.1}], "principal_stiffnesses_against_moving_that_atom_alone_eV_per_Å2": {"Si": [5.7, 5.7, 5.7]}}, "PBEsol": {"mean_conductivity_at_300_K_without_free_carriers_W_per_m_K": {"pure": 84.3, "1e17 per cm³": 83.8, "1e18 per cm³": 80.3, "1e19 per cm³": 66.0, "1e20 per cm³": 36.4, "1e21 per cm³": 14.6}, "defects_per_cm3_that_lower_it_by": {"a tenth": 2.8e+18, "half": 6.6e+19}, "with_1e20_defects_per_cm3": {"fall_at_300_K_percent": 57, "added_thermal_resistivity_at_300_K_m_K_per_kW": 16, "conductivity_at_300_K_with_part_of_the_scattering_W_per_m_K": {"the change of the bonds alone, as if the guest had no mass": 37.6}, "other_conductivities_W_per_m_K": {"at 200 K": {"pure": 153, "with_defects": 51.6}, "at 400 K": {"pure": 57.6, "with_defects": 28.8}, "at 600 K": {"pure": 34.6, "with_defects": 20.5}, "with boundaries that limit free paths to 20 nm, at 300 K": {"pure": 12.0, "with_defects": 8.54}, "with boundaries that limit free paths to 100 nm, at 300 K": {"pure": 28.6, "with_defects": 15.2}, "with boundaries that limit free paths to 1000 nm, at 300 K": {"pure": 57.2, "with_defects": 23.2}}, "below_which_half_of_the_heat_is_carried_by_relaxation_times_at_300_K": {"frequency_THz": {"pure": 2.6}, "free_path_nm": {"pure": 310}}, "mean_scattering_rates_of_phonons_at_300_K_per_ns": {"1 THz": {"by_the_defects": 0.62, "by_their_bonds_alone": 0.39, "in_the_pure_crystal": 3.0}, "1.5 THz": {"by_the_defects": 13, "by_their_bonds_alone": 4.0, "in_the_pure_crystal": 6.0}, "2 THz": {"by_the_defects": 420, "by_their_bonds_alone": 87, "in_the_pure_crystal": 7.8}, "3 THz": {"by_the_defects": 79, "by_their_bonds_alone": 98, "in_the_pure_crystal": 37}, "4 THz": {"by_the_defects": 110, "by_their_bonds_alone": 110, "in_the_pure_crystal": 71}, "6 THz": {"by_the_defects": 150, "by_their_bonds_alone": 98, "in_the_pure_crystal": 87}}}, "lowest_resonance": {"frequency_THz": 1.9}, "the_guest's_neighbours": [{"to": "4 Al", "distance_Å": 2.59, "stretching_constant_eV_per_Å2": 4.5}, {"to": "6 P", "distance_Å": 2.7, "stretching_constant_eV_per_Å2": 0.4}], "principal_stiffnesses_against_moving_that_atom_alone_eV_per_Å2": {"Si": [5.7, 5.9, 5.9]}}}, "structure": {"host": {"cell_in_Å": {"r²SCAN": {"a": 5.473}, "HSE06": {"a": 5.47}, "PBEsol": {"a": 5.471}}, "sites_in_r²SCAN": [["Al", "4a", 0.0, 0.0, 0.0], ["P", "4c", 0.25, 0.25, 0.25]], "starting_structure": "a measured one from the Crystallography Open Database"}, "the_guest's_place_in_r²SCAN_as_fractions_of_the_cell": [0.25, 0.25, 0.75], "nearby_atoms_in_r²SCAN_in_Å_from_the_guest_with_x_along_a_and_y_in_the_plane_of_a_and_b": [["Si", 0.0, 0.0, 0.0], ["Al", 1.49, 1.49, 1.49], ["Al", -1.49, 1.49, -1.49], ["Al", 1.49, -1.49, -1.49], ["Al", -1.49, -1.49, 1.49], ["P", 0.0, 0.0, 2.71], ["P", -2.71, 0.0, 0.0], ["P", 0.0, 2.71, 0.0], ["P", 0.0, -2.71, 0.0], ["P", 2.71, 0.0, 0.0], ["P", 0.0, 0.0, -2.71]]}, "notes": {"on all the methods": ["These values are for this defect alone, spread at random, with no clusters or precipitates. The higher concentrations may be far more than the crystal can dissolve.", "A charged defect comes with free carriers or with other defects that balance its charge, and their own scattering is left out, as is any heat that carriers conduct. For a shallow dopant, the free carriers can scatter more than the dopant does.", "The charge's pull on the ions is included only within the supercell. In 16 tests in r²SCAN, carrying it on to 11 Å by Coulomb's law typically raised the added resistivity by about 10% (from −4 to +21%), so it's probably a little low here, unless other charges screen that pull. The rates at the lowest frequencies typically rose by half, and at most nearly threefold, while some others fell. In 56 more tests it moved the lowest resonance by over 10% in about a tenth, and at most by a factor of two.", "In r²SCAN the defect has less symmetry in the small supercell than in the large one. So where HSE06 and PBEsol split neighbours or stiffnesses that are alike in r²SCAN, that's probably their small supercell's doing.", "Spin–orbit coupling is left out.", "In r²SCAN, the added resistivity at 1e20 per cm³ changes by under 0.1% without the finest mesh of wavevectors, by relaxation times.", "The pure crystal's own force constants and scattering rates were calculated once beforehand, in 86 core-hours, which the runs below leave out.", "VASP prints its BRMIX warning once in a charged cell's first, rough run, since that starts from neutral atoms' density. That one is harmless."], "on r²SCAN": ["The guest is held so loosely that it would move by 0.22 Å (root mean square) along its softest direction at 300 K, against 0.08 Å in the pure crystal. Harmonic force constants describe that poorly, so these values are rough."], "on HSE06": ["The guest is held so loosely that it would move by 0.22 Å (root mean square) along its softest direction at 300 K, against 0.08 Å in the pure crystal. Harmonic force constants describe that poorly, so these values are rough."]}, "run_times": ["r²SCAN relaxation in VASP, 2 runs (65 to 217 atoms): 316 to 1,496 s each on 32 vCPUs (AMD EPYC, Intel Xeon).", "r²SCAN relaxation in VASP (65 atoms): 41 s on 16 vCPUs (Intel Xeon).", "r²SCAN force constants in VASP (65 atoms): 576 s on 16 vCPUs (AMD EPYC).", "the change in the force constants, and the supercell's stability, 4 runs: 2 s each on 4 vCPUs (AMD EPYC).", "r²SCAN force constants in VASP, 3 runs (217 atoms): 666 to 1,605 s each on 32 vCPUs (AMD EPYC, Intel Xeon).", "the T-matrix, and the Boltzmann equation in phono3py, 3 runs: 275 to 345 s each on 16 vCPUs (AMD EPYC, Intel Xeon).", "the scattering's phase shifts, for any resonances, 3 runs: 59 to 95 s each on 16 vCPUs (AMD EPYC).", "HSE06 relaxation in VASP (65 atoms): 346 s on 16 vCPUs (AMD EPYC).", "HSE06 force constants in VASP, 2 runs (65 atoms): 570 to 1,581 s each on 16 vCPUs (Intel Xeon).", "PBEsol relaxation in VASP (65 atoms): 48 s on 16 vCPUs (Intel Xeon).", "PBEsol force constants in VASP (65 atoms): 403 s on 16 vCPUs (AMD EPYC)."]}